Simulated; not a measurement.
{"formula": "KCoO2", "space_group": "I-42d", "property": "refractive index and optical absorption", "method": {"name": "r²SCAN+U by independent particles, moved to HSE06's gap, without excitons, local fields, phonons or spin–orbit coupling", "program": "dft", "known_error": "We have no test on magnets, and in our tests on 54 other crystals with direct gaps over 1.2 eV, it missed the refractive index measured below the gap by 3% on average."}, "notes": ["The onsets share the error of HSE06's gap. In our tests on 44 magnetic insulators of 3d metals, HSE06 missed the measured gap, mostly an edge of absorption, by 0.7 eV on average, and was usually too wide.", "Coordinates of k are in the reciprocal axes of the conventional cell.", "The remaining notes are on the crystal's structure and ground state.", "In our tests on oxides, the gap in r²SCAN with a U missed measured ones by 0.5 eV on average, and was about as often too wide as too narrow.", "r²SCAN+U can choose the wrong magnetic order, or give one to a crystal that really has none."], "caution": "Some of these results are doubtful; see the notes after them.", "values": {"refractive_index_at_long_wavelengths": 1.99, "electronic_permittivity": 3.97, "refractive_index_at_589_nm": 2.12, "refractive_index_at_589_nm_by_polarisation": {"across c": 2.14, "along c": 2.07}, "birefringence_at_long_wavelengths": 0.086, "birefringence_at_589_nm": 0.073, "abbe_number": 8.0, "onset_of_direct_absorption_at_1_per_μm_eV": 2.78, "onset_above_band_gap_eV": 0.01, "onset_of_direct_absorption_at_10_per_μm_eV": 3.09, "direct_absorption_at_589_nm_per_μm": 0, "efficiency_of_an_ideal_solar_cell_0.5_μm_thick_by_direct_absorption_percent": 6.8}, "structure": {"cell": {"a": 5.784, "c": 7.062}, "sites": [["K", "4a", 0, 0, 0], ["Co", "4b", 0, 0, 0.5], ["O", "8d", 0.3716, 0.25, 0.125]], "relaxed_in": "r²SCAN+U (U = 2.3 eV on Co)", "starting_structure": "a calculated one from the Open Quantum Materials Database"}, "ground_state": {"method": "r²SCAN+U", "program": "dft", "energy_above_hull_meV_per_atom": 18, "magnetic_order": "antiferromagnetic"}, "notes_on_the_results": {"notes": ["Every transition is moved up by 1.48 eV, which makes the least direct gap 2.78 eV, as in HSE06. That is also its band gap.", "The transition across r²SCAN+U's least direct gap, at the zone-boundary point k = (0, 0, 1), is weak: its Kane energy 2|p|²/m is 0.20 eV, as a mean over polarisations (0.00 across c and 0.59 along c). No transition at that point up to 3.0 eV higher has a mean Kane energy of 1 eV.", "Some polarisation reaches 1 per μm at 2.78 eV, and at 2.91 eV all of them do, a spread of 0.13 eV. By axis, it is first reached at 2.91 eV across c and 2.78 eV along c.", "Up to 10 eV, the mean ε₂, smoothed by 0.1 eV, has 7 peaks, of which the lowest in energy and the most prominent are 1.9 at 3.2 eV, 4.7 at 4.4 eV, 4.0 at 5.5 eV and 3.9 at 6.1 eV.", "Sunlight (AM1.5G) offers 3.3 mA/cm² above the band gap of 2.78 eV, of which a film 500 nm thick on a mirror, with no reflection at its front, absorbs 3.0. With only the radiative loss of a perfect absorber with that gap, a film's efficiency would be 6.8%. That is as uncertain as the absorption near the edge.", "The shift exceeds the gap that it corrects, so the strength of the absorption near the edge is uncertain. Where that absorption is strong, the index is uncertain too, even at long wavelengths. In a magnet one shift for all transitions is crude, and those within an ion's own shell, which colour many such crystals, are missing.", "The remaining notes are on the crystal's structure and ground state.", "The crystal lies 18 meV per atom above another structure of this formula, a measured one (COD 1527585) in space group P4/nmm."]}, "run_times": {"this_property": ["HSE06 single point with band energies (8 atoms, 75 k-points, bands at 4 k-points, spin-polarised): 64 s on 16 vCPUs (AMD EPYC).", "r²SCAN+U single point with independent-particle optics, 2 runs (8 atoms, 7×7×7 k-mesh, spin-polarised): 54 s (1 k-point for the optics, 22 empty bands) and 6.0 min (36 empty bands, k·p interpolation between the k-points) on 4 vCPUs (AMD EPYC).", "Together these used 45 vCPU-minutes."]}}